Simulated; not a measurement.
{"series": "Core levels after adsorption of oxidants on fluorinated monoclinic HfO₂(-111), with 18.3 F per nm²", "what_changes": "the oxidant", "about": "These values are gathered from the members' own records, and the series may have further members that aren't given here. A pair of members is compared in the methods that have both. The methods disagree on it if two put it in opposite orders, each by more than any stated margin, and it's otherwise too close to tell if one is within that margin. Signs are counted likewise. A percentage is null where the mean size is within the margin. Agreement between methods doesn't show that they're right.", "quantities": [{"quantity": "O 1s binding energy from the clean face's vacuum level, in eV", "methods_and_checks": ["Plane-wave PAW DFT in VASP 6.6.1, as the difference of total energies with and without a core hole, corrected on a surface for the hole's periodic images. Each functional takes the same structure, which r²SCAN+rVV10 in our DFT code relaxed, mostly from a learned potential's proposal. Each element's binding energies are tied to one measured line, so the functionals' agreement on their size shows little, and it's their changes between members that test them. The runs have a frozen core, and on our test molecules r²SCAN's 2p shifts of Al, Si, P and S were on average 6 to 7% larger than all-electron PySCF's, by up to 0.6 eV, and some metals' were off by as large a share or more. A small shift whose initial- and final-state parts nearly cancel can be off by a larger one. A member with unlike atoms of an element gives the sort that its note names. Unless the quantity names an element, that atom can be of another element from one member to the next, as the one that binds comes first. Outside metals each face has its own zero, its vacuum level, so a change of binding energy between faces includes that of their potentials, and spectra wouldn't show it as it stands. Members can differ in their site and coverage, and their own records have the known errors."], "members": [{"member": "H2O", "note": "1s of O in H2O, bonded to 2 H, and to Hf of the surface; its sort is unchecked against measurements", "r²SCAN": 540.88, "HSE06": 540.93, "PBEsol": 540.71}, {"member": "H2O2", "note": "1s of O in H2O2, bonded to H and O, and to Hf of the surface; its own record has a doubt; its sort is unchecked against measurements. Its energy was slow to settle, probably as electrons drifted into a level that the hole pulls down, so every functional's value may include some or all of that transfer.", "HSE06": 541.61, "PBEsol": 541.46}, {"member": "O3", "note": "1s of O in O3, bonded to O, and to Hf of the surface; its own record has a doubt; its sort is unchecked against measurements. Its energy was slow to settle, probably as electrons drifted into a level that the hole pulls down, so every functional's value may include some or all of that transfer.", "r²SCAN": 540.24, "HSE06": 540.84, "PBEsol": 540.17}]}, {"quantity": "shift of the named atom's line from the free molecule's, in eV", "methods_and_checks": ["Plane-wave PAW DFT in VASP 6.6.1, as the difference of total energies with and without a core hole, corrected on a surface for the hole's periodic images. Each functional takes the same structure, which r²SCAN+rVV10 in our DFT code relaxed, mostly from a learned potential's proposal. Each element's binding energies are tied to one measured line, so the functionals' agreement on their size shows little, and it's their changes between members that test them. The runs have a frozen core, and on our test molecules r²SCAN's 2p shifts of Al, Si, P and S were on average 6 to 7% larger than all-electron PySCF's, by up to 0.6 eV, and some metals' were off by as large a share or more. A small shift whose initial- and final-state parts nearly cancel can be off by a larger one. A member with unlike atoms of an element gives the sort that its note names. Unless the quantity names an element, that atom can be of another element from one member to the next, as the one that binds comes first. Outside metals each face has its own zero, its vacuum level, so a change of binding energy between faces includes that of their potentials, and spectra wouldn't show it as it stands. Members can differ in their site and coverage, and their own records have the known errors."], "members": [{"member": "H2O", "note": "1s of O in H2O, bonded to 2 H, and to Hf of the surface; counted from free H2O's O bonded to 2 H; its sort is unchecked against measurements", "r²SCAN": 0.98, "HSE06": 1.03, "PBEsol": 0.81}, {"member": "H2O2", "note": "1s of O in H2O2, bonded to H and O, and to Hf of the surface; counted from free H2O2's O bonded to H and O; its own record has a doubt; its sort is unchecked against measurements. Its energy was slow to settle, probably as electrons drifted into a level that the hole pulls down, so every functional's value may include some or all of that transfer.", "HSE06": 0.71, "PBEsol": 0.49}, {"member": "O3", "note": "1s of O in O3, bonded to O, and to Hf of the surface; counted from free O3's O bonded to O; its own record has a doubt; its sort is unchecked against measurements. Its energy was slow to settle, probably as electrons drifted into a level that the hole pulls down, so every functional's value may include some or all of that transfer.", "r²SCAN": -1.51, "HSE06": -0.91, "PBEsol": -1.6}]}, {"quantity": "shift from the substrate's own line, of a surface atom that the species has changed, in eV", "methods_and_checks": ["Plane-wave PAW DFT in VASP 6.6.1, as the difference of total energies with and without a core hole, corrected on a surface for the hole's periodic images. Each functional takes the same structure, which r²SCAN+rVV10 in our DFT code relaxed, mostly from a learned potential's proposal. Each element's binding energies are tied to one measured line, so the functionals' agreement on their size shows little, and it's their changes between members that test them. The runs have a frozen core, and on our test molecules r²SCAN's 2p shifts of Al, Si, P and S were on average 6 to 7% larger than all-electron PySCF's, by up to 0.6 eV, and some metals' were off by as large a share or more. A small shift whose initial- and final-state parts nearly cancel can be off by a larger one. A member with unlike atoms of an element gives the sort that its note names. Unless the quantity names an element, that atom can be of another element from one member to the next, as the one that binds comes first. Outside metals each face has its own zero, its vacuum level, so a change of binding energy between faces includes that of their potentials, and spectra wouldn't show it as it stands. Members can differ in their site and coverage, and their own records have the known errors."], "members": [{"member": "H2O", "note": "4f7/2 of surface Hf bonded to 3 O and 4 F, and to O of the species; its sort is unchecked against measurements", "r²SCAN": 1.09, "HSE06": 1.13, "PBEsol": 1.04}, {"member": "H2O2", "note": "4f7/2 of surface Hf bonded to 3 O and 4 F, and to O of the species; its sort is unchecked against measurements", "r²SCAN": 0.98, "HSE06": 1.03, "PBEsol": 0.92}, {"member": "O3", "note": "4f7/2 of surface Hf bonded to 3 O and 4 F, and to O of the species; its sort is unchecked against measurements", "r²SCAN": 1.07, "HSE06": 1.13, "PBEsol": 1.01}], "agreement": {"margin": 0.1, "all methods": {"on_each_member's_sign": {"agree": 3, "disagree": 0}, "on_each_pair's_order": {"agree": 0, "disagree": 0, "too_close_to_tell": 3}}, "HSE06 against r²SCAN": {"on_each_member's_sign": {"agree": 3, "disagree": 0}, "on_each_pair's_order": {"agree": 0, "disagree": 0, "too_close_to_tell": 3}, "mean_difference": 0.05, "mean_absolute_difference_as_percent_of_the_mean_size": 4.8, "mean_absolute_difference_in_changes_between_members_as_percent_of_their_mean_size": null}, "PBEsol against r²SCAN": {"on_each_member's_sign": {"agree": 3, "disagree": 0}, "on_each_pair's_order": {"agree": 1, "disagree": 0, "too_close_to_tell": 2}, "mean_difference": -0.0567, "mean_absolute_difference_as_percent_of_the_mean_size": 5.4, "mean_absolute_difference_in_changes_between_members_as_percent_of_their_mean_size": null}}}]}